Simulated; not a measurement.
{"guest": "F", "face": "Cu(111)", "about": "F in place of Cu, from the face inwards. That bears on whether it gathers at the face of a growing film of Cu, or is buried in it.", "method": "Plane-wave PAW DFT in VASP 6.6.1, with its usual datasets at 450 eV. rev-vdW-DF2 made the structures, from the proposals of the learned potential PET-MAD. RPBE, BEEF-vdW and r²SCAN+rVV10 are single points on those, with all lengths scaled to each one's own lattice. The face is an ideal one, in a small cell with no other defect, and energies are electronic unless they say otherwise. The slab is Cu54, 10.4 Å thick with its lowest 18 atoms held, in a cell of 0.51 nm² by 23.9 Å. Its k-mesh is 3×3 for structures and 7×7 for energies, which are extrapolated from a Gaussian smearing of 0.2 eV, and have a dipole correction. The slab's runs have no spin, and each state was tested for a magnet from one start in rev-vdW-DF2. Against rev-vdW-DF2's, lengths are +2.0% in RPBE, +1.6% in BEEF-vdW, -1.0% in r²SCAN+rVV10. The guest is counted from HF less ½ H2, in the gas, and the atom that it replaces from solid Cu.", "search": "One Cu atom was replaced in each of 3 of its planes. At each site, PET-MAD relaxed 32 starts up to 1.5 Å off the site, and DFT the lowest one or two that stayed within 2.4 Å of it and left the other atoms on theirs. Any structure in which whole planes of the film had slid was set aside, even if lower, since these values are for the unfaulted film. The guest may be lower between the atoms, on top of the face, or where a neighbour has filled the site, none of which is sought here, and nor is any barrier.", "known_errors": ["Our check against measurements, mostly quoted ones, had only lone atoms in pure metals, with no halogen and only two on a lattice site. It added the interstitials' zero-point energies. For the deepest H's energy against the enthalpy of solution in the bulk, in 14 cases (H), rev-vdW-DF2 was off by a mean 0.11 eV (24% of their mean size), and by 21% in the changes between them, which met our mark. The first figure is 42% in RPBE, 52% in BEEF-vdW and 23% in r²SCAN+rVV10. For the face's state against the deepest, beside the enthalpy of segregation, in 15 cases (C, S, Si and H), rev-vdW-DF2 was off by a mean 0.29 eV (23% of their mean size), and by 56% in the changes between them, which missed our mark. The first figure is 25% in RPBE, 25% in BEEF-vdW and 30% in r²SCAN+rVV10. Those on a lattice site were off by 0.70 eV (50%) and 0.75 eV (79%), against measurements that we had marked beforehand as weak.", "In random samples, the differences between a case's states and tops moved by a mean 0.01 eV (1% of their mean size) and at most 0.10 eV, in 174 cases, with two more k-points each way in rev-vdW-DF2. Lone atoms' formation energies then moved by a mean 0.01 eV (1% of their mean size) and at most 0.14 eV, in 171 cases. The Bader charges' grid wasn't tested.", "Our DFT code, a second code with its own datasets, differed on the energies between states and tops by a mean 0.02 eV (1% of their mean size) and at most 0.14 eV, in 122 cases, and in r²SCAN+rVV10 by a mean 0.02 eV (1% of their mean size) and at most 0.15 eV, in 122 cases. It didn't repeat the formation energies.", "On lattice sites, a larger slab moved those differences in rev-vdW-DF2 by a mean 0.11 eV (13% of their mean size) and at most 0.53 eV, in 18 cases, and the formation energies by a mean 0.09 eV (5% of their mean size) and at most 0.59 eV, in 20 cases.", "Between the atoms, a larger slab moved those differences in rev-vdW-DF2 by a mean 0.08 eV (4% of their mean size) and at most 0.37 eV, in 9 cases, and the formation energies by a mean 0.05 eV (4% of their mean size) and at most 0.20 eV, in 9 cases.", "With three times the starts, on the same potential, 1 of 119 states and 1 of 15 tops were new or over 0.05 eV lower."], "sites": [{"site_under_the_outermost_atoms_Å": 0.0, "the_guest_lies": "beside or over the vacancy, rather than in it", "formation_energy_eV": {"rev-vdW-DF2": 0.3, "RPBE": 0.42, "BEEF-vdW": 0.18, "r²SCAN+rVV10": 0.21, "range": "0.24 eV, 86% of their mean size", "signs": "agree"}, "energy_over_that_at_4.1_Å_eV": {"rev-vdW-DF2": -1.51, "RPBE": -1.63, "BEEF-vdW": -1.47, "r²SCAN+rVV10": -1.64, "range": "0.17 eV, 11% of their mean size", "signs": "agree"}, "in_rev-vdW-DF2": {"move_off_the_site_Å": 2.25, "height_over_the_clean_face's_outermost_atoms_Å": 1.41, "nearest_neighbours_Å": {"Cu": [1.96, 1.96]}, "bader_charge_e": -0.68, "largest_move_of_a_film_atom_Å": 0.07, "it_and_its_neighbours_Å": "F 0.00 0.00 1.41; Cu -1.33 0.46 0.04; Cu 1.33 0.46 0.04"}}, {"site_under_the_outermost_atoms_Å": 2.1, "the_guest_lies": "in the site", "formation_energy_eV": {"rev-vdW-DF2": 1.69, "RPBE": 1.96, "BEEF-vdW": 1.54, "r²SCAN+rVV10": 1.72, "range": "0.42 eV, 24% of their mean size", "signs": "agree"}, "energy_over_that_at_4.1_Å_eV": {"rev-vdW-DF2": -0.11, "RPBE": -0.09, "BEEF-vdW": -0.11, "r²SCAN+rVV10": -0.13, "range": "0.04 eV, 36% of their mean size", "signs": "agree"}, "in_rev-vdW-DF2": {"move_off_the_site_Å": 0.2, "height_over_the_clean_face's_outermost_atoms_Å": -2.26, "nearest_neighbours_Å": {"Cu": [2.43, 2.43, 2.43, 2.56, 2.56, 2.56, 2.56, 2.57, 2.57, 2.72, 2.72, 2.72]}, "bader_charge_e": -0.73, "largest_move_of_a_film_atom_Å": 0.04, "it_and_its_neighbours_Å": "F 0.00 0.00 -2.26; Cu -1.29 0.74 -4.18; Cu 0.00 -1.49 -4.17; Cu 1.30 0.74 -4.18; Cu -1.27 2.21 -2.07; Cu -2.55 -0.01 -2.07; Cu 1.28 2.21 -2.07; Cu -1.28 -2.22 -2.06; Cu 2.56 -0.01 -2.07; Cu 1.28 -2.22 -2.06; Cu 0.00 1.48 0.02; Cu -1.28 -0.74 0.02; Cu 1.28 -0.74 0.02"}}, {"site_under_the_outermost_atoms_Å": 4.1, "the_guest_lies": "in the site", "formation_energy_eV": {"rev-vdW-DF2": 1.81, "RPBE": 2.05, "BEEF-vdW": 1.65, "r²SCAN+rVV10": 1.84, "range": "0.40 eV, 22% of their mean size", "signs": "agree"}, "in_rev-vdW-DF2": {"move_off_the_site_Å": 0.42, "height_over_the_clean_face's_outermost_atoms_Å": -4.57, "nearest_neighbours_Å": {"Cu": [2.27, 2.28, 2.28, 2.6, 2.6, 2.6, 2.6, 2.6, 2.6]}, "bader_charge_e": -0.73, "largest_move_of_a_film_atom_Å": 0.06, "it_and_its_neighbours_Å": "F 0.00 0.00 -4.57; Cu -1.31 0.76 -6.26; Cu 1.31 0.76 -6.26; Cu 0.00 -1.52 -6.26; Cu -1.28 2.22 -4.14; Cu 1.28 2.22 -4.14; Cu -2.56 0.00 -4.14; Cu 2.56 0.00 -4.14; Cu -1.28 -2.22 -4.14; Cu 1.28 -2.22 -4.14"}}], "run_times": ["rev-vdW-DF2 single points on a crystal at several volumes in VASP (1 atoms): 406 s on 16 vCPUs (AMD EPYC).", "RPBE single points on a crystal at several volumes in VASP (1 atoms): 24 s on 16 vCPUs (AMD EPYC).", "BEEF-vdW single points on a crystal at several volumes in VASP (1 atoms): 333 s on 16 vCPUs (AMD EPYC).", "r²SCAN+rVV10 single points on a crystal at several volumes in VASP (1 atoms): 81 s on 16 vCPUs (AMD EPYC).", "a search with the learned potential PET-MAD, 4 runs (54 atoms): 42 to 75 s each on 16 vCPUs (AMD EPYC, Intel Xeon).", "rev-vdW-DF2 relaxation of a slab in VASP, with the learned potential PET-MAD choosing the steps, 7 runs (54 atoms): 520 to 1,321 s each on 16 vCPUs (AMD EPYC, Intel Xeon).", "rev-vdW-DF2 single point on a slab in VASP, with Bader's charges by critic2, 4 runs (54 atoms): 702 to 1,655 s each on 16 vCPUs (AMD EPYC).", "RPBE, BEEF-vdW and r²SCAN+rVV10 single points on a slab in VASP, 4 runs (54 atoms): 3,463 to 10,429 s each on 16 vCPUs (AMD EPYC, Intel Xeon).", "rev-vdW-DF2 test for spin in VASP, 4 runs (54 atoms): 940 to 1,250 s each on 16 vCPUs (AMD EPYC, Intel Xeon).", "rev-vdW-DF2 relaxation of a molecule, and its single points in four functionals, in VASP, 2 runs (2 atoms): 132 to 278 s each on 16 vCPUs (AMD EPYC, Intel Xeon)."]}